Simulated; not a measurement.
{"formula": "InGaAs2", "space_group": "P-4m2", "property": "dielectric response", "method": {"name": "r²SCAN perturbation theory for the field, and r²SCAN+rVV10 finite displacements for the vibrations, at 0 K", "program": "dft", "known_error": "In our tests against measurements, in r²SCAN, electronic permittivities of main-group and closed-shell compounds were typically 4% too high (65 crystals), and static ones under 20 were 4% off (85, mostly measured at room temperature)."}, "notes": ["In our tests on crystals that have gaps under 1.5 eV and no Pb or Bi, the electronic permittivity was up to 40% off.", "The indices and the reflectance, at normal incidence, hold well below the gap and above the vibrations, and the polarisability is by Clausius and Mossotti's relation. A single permittivity is a mean over directions, and the single index and the reflectance follow from the mean electronic permittivity. The principal indices are listed lowest first, and the birefringence is their spread.", "Tensors have x along a and y in the plane of a and b, and a Born tensor is that of the atom at its site's listed position, with a row for each direction of the field.", "The listed frequencies are harmonic, at Γ and transverse, with each degenerate set given once. Stability away from Γ wasn't calculated.", "The static permittivity is for a cell that keeps its shape, so it leaves out any part from a piezoelectric strain."], "caution": "Some of these results are doubtful; see the notes after them.", "values": {"static_permittivity": 15.1, "electronic_permittivity": 12.6, "ionic_permittivity": 2.53, "refractive_index": 3.55, "principal_refractive_indices": [3.526, 3.564, 3.564], "birefringence": 0.038, "reflectance_below_the_gap": 0.314, "electronic_polarisability_Å3_per_formula_unit": 19.1, "static_permittivity_tensor": [[15.3, 0, 0], [0, 15.3, 0], [0, 0, 14.7]], "electronic_permittivity_tensor": [[12.7, 0, 0], [0, 12.7, 0], [0, 0, 12.4]], "born_charges_e": [{"site": "In", "mean": 2.46, "tensor": [[2.36, 0, 0], [0, 2.36, 0], [0, 0, 2.67]]}, {"site": "Ga", "mean": 2.32, "tensor": [[2.47, 0, 0], [0, 2.47, 0], [0, 0, 2.01]]}, {"site": "As", "mean": -2.39, "tensor": [[-2.67, 0, 0], [0, -2.16, 0], [0, 0, -2.34]]}], "infrared_active_frequencies_cm-1": [63, 198, 224, 243, 247], "permittivity_that_each_adds": [0.09, 0.15, 0.44, 1.24, 0.61], "other_optical_frequencies_cm-1": [211], "highest_polar_longitudinal_frequency_cm-1": 265}, "measured": ["Measured on Ga0.5In0.5As (alloy, F-43m): zone-centre LO phonon 33.8 meV, or 273 cm⁻¹ (film, 300 K, GaAs-like mode, infrared reflection).", "Measured on Ga0.5In0.5As (alloy, F-43m): zone-centre LO phonon 28.9 meV (film, 300 K, InAs-like mode, infrared reflection)."], "structure": {"cell": {"a": 4.136, "c": 5.898}, "sites": [["In", "1a", 0, 0, 0], ["Ga", "1c", 0.5, 0.5, 0.5], ["As", "2g", 0, 0.5, 0.2702]], "relaxed_in": "r²SCAN+rVV10", "starting_structure": "a calculated one from the Materials Project"}, "ground_state": {"method": "r²SCAN+rVV10", "program": "dft", "energy_above_hull_meV_per_atom": 23, "magnetic_order": "none"}, "notes_on_the_results": {"notes": ["The least direct gap is only 0.35 eV in r²SCAN, whose gaps are usually too narrow, so the electronic permittivity and the figures that follow from it may be too large. In our tests r²SCAN's ε∞ was 7% above measurement in GaAs, but 29% in Cu₂O, whose band edge has d states.", "Of the 2.53 that the ions add to the mean permittivity, 1.24 comes from the vibration at 243 cm⁻¹ (kinetic energy 51% As and 48% Ga), 0.61 from that at 247 cm⁻¹ (51% Ga and 45% As) and 0.44 from that at 224 cm⁻¹ (68% As and 32% In). The lowest vibration that adds 0.1 or more is at 198 cm⁻¹ (61% In, 28% Ga and 11% As), and adds 0.15. The polar vibrations' mean frequency, weighted by what each adds and taken over inverse squares, is 236 cm⁻¹. That leaves out those under 198 cm⁻¹, which together add only 0.09.", "The lowest optical vibration's kinetic energy is 37% As, 32% In and 31% Ga, and the highest one's 51% Ga and 45% As.", "The remaining notes are on the crystal's structure and ground state.", "Another structure of this formula, one from Alexandria in space group I-42d, lies 15 meV per atom below the crystal.", "In r²SCAN+rVV10, a gap as narrow as this crystal's is often half the real one, or less."]}, "run_times": {"this_property": ["r²SCAN+rVV10 finite-difference Γ-point phonons with their ground state (4 atoms, 392 k-points): 33 s on 16 vCPUs (AMD EPYC).", "r²SCAN DFPT permittivity and Born charges with their ground state (4 atoms, 392 k-points, further k-points of its own for the field's response): 67 s on 4 vCPUs (AMD EPYC).", "Together these used 13 vCPU-minutes."]}}